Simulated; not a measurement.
{"formula": "La6CuSb2", "space_group": "P-62m", "property": "relaxed structure and formation energy", "method": {"name": "r²SCAN+rVV10", "program": "dft", "known_error": "On compounds with a large volume per atom in our tests, it missed measured formation enthalpies by 0.06 eV per atom and volumes by 1.7% on average. Its competing phases and elements may have used any of our builds. Put on one zero, their energies agreed within 0.13 meV per atom in nine of ten, but about one magnetic run in fifty ended in another state."}, "notes": ["A learned potential took the relaxation's first steps, and DFT finished it. No distortion of lower symmetry was looked for, except any that an order of spins or orbitals brings, so the crystal may be unstable against one.", "The values with spin–orbit coupling rest on a further run, with no atom moved and the spins started along c. All the others leave it out.", "The hull is built from a list of measured and predicted phases of these elements, in the same method. Most of those were relaxed by a learned potential and then loosely by DFT, which in a few left the potential's cell as it was.", "In our tests the cohesive energies of 22 transition metals missed by 0.4 eV per atom on average, and a compound carries its elements' errors in proportion.", "The states at the Fermi level are averaged over about 0.1 eV.", "A label such as La1 counts that element's sites, in the structure's order.", "The formation energy is relative to double hcp La, fcc Cu and rhombohedral Sb.", "Our list of phases has no other structure of this formula, so none was compared.", "r²SCAN+rVV10 can give a metal moments that are too large, or that the real one lacks, and can choose the wrong order."], "caution": "Some of these results are doubtful; see the notes after them.", "values": {"formation_energy_eV_per_atom": -0.726, "energy_above_hull_meV_per_atom": 37, "cohesive_energy_eV_per_atom": 4.63, "band_gap_eV": 0.0, "states_at_fermi_level_per_eV_per_atom": 0.79, "unenhanced_sommerfeld_coefficient_mJ_per_K2_per_mol_of_atoms": 1.85, "density_g_per_cm3": 6.68, "volume_Å3_per_atom": 31.51, "magnetic_order": "ferromagnetic", "kind_of_order_is_decided_in_this_method": false, "net_moment_μB_per_formula_unit": 2.76, "formation_energy_with_spin_orbit_eV_per_atom": -0.728, "band_gap_with_spin_orbit_eV": 0.0, "states_at_fermi_level_with_spin_orbit_per_eV_per_atom": 0.8, "dimensions_of_bonding": 3, "is_polar": false, "nearest_neighbours_Å": {"La–Cu": 2.98, "La–Sb": 3.39}, "neighbours": {"La1": "4 Sb at 3.39 Å, 1 Cu at 3.65 Å and 6 La (2 at 3.69 and 4 at 3.85 Å)", "La2": "2 Cu at 2.98 Å (95° apart), 2 Sb at 3.39 Å and 8 La (2 at 3.51, 2 at 3.69 and 4 at 3.85 Å)", "Cu": "9 La (6 at 2.98 and 3 at 3.65 Å)", "Sb": "9 La at 3.39 Å"}, "lowest_mixture_of_other_formulas": [{"formula": "La2Sb", "space_group": "I4/mmm", "share_of_atoms": 0.667, "formation_energy_eV_per_atom": -1.091, "structure_is_from": "the Materials Project"}, {"formula": "La2Cu", "space_group": "Pnma", "share_of_atoms": 0.333, "formation_energy_eV_per_atom": -0.106, "structure_is_by_analogy": true}], "energy_above_that_mixture_meV_per_atom": 37}, "structure": {"cell": {"a": 8.646, "c": 4.381}, "sites": [["La", "3f", 0.422, 0, 0], ["La", "3g", 0.7658, 0, 0.5], ["Cu", "1a", 0, 0, 0], ["Sb", "2d", "1/3", "2/3", 0.5]], "relaxed_in": "r²SCAN+rVV10", "before_relaxation": {"source": "a calculated one from the Alexandria database", "space_group": "P-62m", "cell": {"a": 8.78, "c": 4.225}, "sites": [["La", "3f", 0.4227, 0, 0], ["La", "3g", 0.7526, 0, 0.5], ["Cu", "1a", 0, 0, 0], ["Sb", "2d", "1/3", "2/3", 0.5]]}}, "notes_on_the_results": {"notes": ["The relaxed crystal is itself among the listed phases, one from Alexandria.", "The magnetic order is undecided, since the lowest states are too close to rank with confidence.", "In its magnetic order, a distortion strains the crystal by up to 0.7% and shifts atoms by up to 0.04 Å, which is averaged out in the structure that is given."]}, "run_times": {"relaxation_and_ground_state": ["The learned potential PET-MAD, first guess at the structure, which DFT may not use (9 atoms): 12 s on 4 vCPUs (Intel Xeon).", "r²SCAN+rVV10 single point, 4 runs (9 atoms): from 14 s (128 k-points, light settings) to 47 s (128 k-points, spin-polarised, light settings) on 4 vCPUs (AMD EPYC), summing to 2.3 min.", "r²SCAN+rVV10 single point, 9 runs (spin-polarised): from 21 s (9 atoms, 128 k-points, light settings) to 86 s (18 atoms, 4×4×4 k-mesh, light settings) on 16 vCPUs (AMD EPYC), summing to 7.1 min.", "r²SCAN+rVV10 relaxation, 6 runs (9 atoms, spin-polarised): from 39 s (225 k-points, 5 steps) to 1.8 min (225 k-points, 6 steps) on 16 vCPUs (AMD EPYC), summing to 7.0 min.", "r²SCAN+rVV10 single point with band energies (9 atoms, 360 k-points, bands at 160 k-points, spin-polarised): 79 s on 16 vCPUs (AMD EPYC).", "r²SCAN+rVV10 single point with density of states (9 atoms, 64 k-points, 512-point k-mesh for the density of states, spin-polarised): 40 s on 16 vCPUs (AMD EPYC).", "r²SCAN+rVV10+SOC single point with density of states (9 atoms, 64 k-points, 512-point k-mesh for the density of states): 2.2 min on 16 vCPUs (AMD EPYC).", "Together these used 5.0 vCPU-hours."]}}